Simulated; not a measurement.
{"material": "amorphous N₅₄Si₄₆ at 2.964 g/cm³", "family": "covalent amorphous films", "design": {"base": "Si", "second": "N", "second_percent": 54, "third": null, "third_percent": 0, "fourth": null, "fourth_percent": 0, "packing": 99}, "nominal_atomic_percent": {"N": 54.0, "Si": 46.0}, "method": "One cell of this glass, which learned potentials quenched from the melt and DFT then relaxed. One cell's values scatter about the glass's. Springs hindered gas molecules from forming while it was hot, and where there is Si they also hinder any O from bonding to C or H. The density is an input. So fast a quench leaves far more dangling bonds than a real film has, and the composition may really crystallise or unmix. VASP then calculated the cells in r²SCAN+rVV10 at one k-point, without spin. A cell counts as relaxed if no force is over 0.15 eV/Å. A learned potential proposes how the ions follow a strain or a field, and directions in which it slides are pinned. That can leave one cell's modulus a fifth too high. The moduli are Voigt's averages, an upper bound. Neighbours are counted within 0.4 Å of the sum of their covalent radii but not across four-membered rings, and their means are over the atoms other than hydrogen. The mean bond length averages each kind of bond's median, and leaves out bonds to hydrogen. The formation energy is from the elements' crystals and molecules, whose runs had their own cutoff and k-meshes, with no correction. The electrons' responses are plain r²SCAN's. The spectrum is of independent electrons on a finer mesh, with the empty bands raised by HSE06's shift. The index is at 633 nm, from ε∞ in a finite field, with that spectrum's dispersion. A defect's absorption can pull a cell's index below √ε∞.", "check_against_measurements": {"summary": "Against measurements on deposited films, at their measured densities, this method's mean error, and its root-mean-square error in a change, were: Young's modulus 15% high and 31% (9 cases, and 4 with no value); index 31% high and 76% (10 cases, and 7 with no value); dielectric constant κ 4% low and 23% (13 cases, and 1 with no value). Over amorphous materials of all sorts, they were 1% high and 2% for 50 bond lengths, and 1% high and 13% for 53 coordination numbers. The index did no better than predicting no change. No formation energy or thermal conductivity was compared.", "properties": {"Young's modulus": {"bar": "missed, with an error in a change of 31%, against a bar of 22% and 143% for predicting no change", "least_change_taken_as_resolved": "37%"}, "dielectric constant κ": {"bar": "missed, with an error in a change of 23%, against a bar of 15% and 40% for predicting no change", "least_change_taken_as_resolved": "27%"}, "mean bond length": {"bar": "missed, with an error in a change of 2.7% among films, against a bar of 2% and 22% for predicting no change", "least_change_taken_as_resolved": "4%"}, "mean coordination number": {"bar": "missed, with an error in a change of 13% (15% among films), against a bar of 10% and 69% for predicting no change", "least_change_taken_as_resolved": "17%"}}, "failed": {"refractive index": "an error in a change of 76%, against a bar of 3.5% and 18% for predicting no change"}}, "atoms_in_the_cell": {"N": 54, "Si": 46}, "density_g_per_cm3": 2.964, "youngs_modulus_gpa": 256.902, "mean_coordination": 3.44, "mean_bond_length_angstrom": 1.792, "formation_energy_ev_per_atom": -0.98, "pressure_gpa": -4.733, "bulk_modulus_gpa": 156.244, "shear_modulus_gpa": 104.776, "failures": [], "structure_from_the_learned_potential": {"cubic_cell_side_angstrom": 10.469, "positions_angstrom": {"N": [[0.093, 7.066, 0.146], [6.636, 2.644, 8.249], [0.376, 3.31, 2.7], [5.108, 7.282, 10.439], [4.85, 4.361, 10.015], [3.54, 6.118, 5.007], [3.706, 7.8, 3.041], [1.641, 0.491, 9.956], [9.69, 9.913, 0.574], [3.478, 9.172, 5.471], [9.69, 2.442, 5.01], [7.484, 7.857, 7.427], [5.328, 0.578, 6.864], [9.14, 9.069, 5.332], [3.019, 0.133, 2.129], [4.611, 3.235, 5.9], [2.984, 2.713, 1.02], [8.167, 0.678, 6.651], [9.5, 1.494, 9.302], [6.748, 6.654, 2.287], [0.923, 0.029, 6.278], [6.365, 4.441, 4.207], [0.37, 4.991, 5.131], [6.937, 3.875, 1.636], [5.871, 8.475, 5.304], [5.705, 5.848, 6.402], [10.053, 0.453, 3.139], [2.587, 5.801, 0.867], [5.672, 1.682, 0.246], [1.406, 3.011, 6.642], [4.162, 9.841, 10.041], [1.328, 3.149, 9.252], [4.348, 4.977, 2.329], [6.897, 10.204, 9.074], [2.026, 8.597, 1.126], [0.843, 5.555, 8.384], [3.073, 5.202, 7.439], [2.543, 7.605, 9.138], [1.509, 7.426, 6.305], [9.18, 5.373, 2.627], [7.936, 7.837, 10.354], [4.785, 8.306, 7.762], [9.753, 4.03, 0.111], [1.232, 8.936, 3.97], [9.174, 8.186, 2.624], [6.242, 9.485, 1.337], [9.411, 3.736, 7.592], [2.069, 1.769, 4.142], [3.826, 2.214, 8.655], [5.062, 2.135, 3.057], [9.635, 9.441, 8.324], [7.939, 6.65, 4.846], [1.531, 6.058, 3.293], [7.637, 1.147, 2.058]], "Si": [[1.819, 7.18, 0.207], [8.398, 4.726, 1.17], [6.875, 10.177, 2.831], [0.215, 4.913, 3.366], [5.908, 7.003, 7.612], [7.716, 3.574, 7.112], [1.829, 4.118, 7.935], [6.356, 7.814, 1.013], [6.026, 5.033, 2.622], [2.037, 6.661, 7.785], [7.997, 2.015, 5.474], [10.109, 5.743, 9.584], [6.36, 2.244, 1.735], [9.642, 10.126, 6.675], [0.343, 1.894, 3.766], [4.894, 9.428, 6.431], [5.31, 2.784, 9.405], [3.638, 4.399, 0.84], [2.48, 9.025, 2.744], [10.374, 3.62, 6.093], [5.632, 5.846, 9.535], [3.302, 1.74, 2.664], [5.778, 2.818, 4.573], [5.766, 10.44, 10.409], [6.845, 0.908, 7.764], [2.017, 1.509, 5.933], [9.474, 8.247, 0.873], [8.009, 8.879, 8.768], [4.082, 1.822, 6.924], [0.015, 2.769, 1.15], [1.762, 9.045, 5.628], [8.297, 6.755, 3.166], [9.994, 9.292, 3.781], [7.635, 8.137, 5.672], [10.042, 2.977, 9.027], [2.466, 2.031, 9.816], [3.097, 6.189, 2.552], [10.338, 0.107, 9.567], [4.238, 4.989, 6.152], [4.134, 8.286, 9.326], [9.282, 0.815, 1.618], [2.708, 10.051, 0.495], [4.299, 7.773, 4.675], [7.068, 5.282, 5.543], [1.708, 6.177, 5.032], [7.908, 6.043, 9.858]]}}, "structure_relaxed_by_dft": {"cubic_cell_side_angstrom": 10.469, "positions_angstrom": {"N": [[0.042, 7.236, 0.129], [6.695, 2.664, 8.21], [0.251, 3.252, 2.758], [5.089, 7.301, 10.442], [4.796, 4.379, 9.986], [3.635, 6.085, 4.993], [3.703, 7.795, 3.037], [1.578, 0.512, 10.046], [9.575, 9.978, 0.612], [3.527, 9.144, 5.438], [9.791, 2.37, 5.15], [7.496, 7.851, 7.475], [5.422, 0.551, 6.81], [9.17, 9.031, 5.378], [3.05, 0.144, 2.105], [4.692, 3.213, 5.717], [2.99, 2.769, 1.196], [8.24, 0.65, 6.683], [9.668, 1.605, 9.268], [6.741, 6.695, 2.3], [0.987, 10.381, 6.28], [6.454, 4.461, 4.15], [0.503, 4.855, 5.156], [6.904, 3.916, 1.585], [5.91, 8.386, 5.338], [5.767, 5.761, 6.468], [9.949, 0.441, 3.22], [2.548, 5.815, 0.864], [5.59, 1.73, 0.12], [1.527, 2.775, 6.716], [4.134, 9.858, 9.953], [1.432, 3.384, 9.323], [4.36, 5.026, 2.297], [6.896, 10.23, 9.078], [2.088, 8.598, 1.08], [0.601, 5.822, 8.233], [3.035, 5.067, 7.374], [2.574, 7.518, 9.092], [1.612, 7.347, 6.233], [9.186, 5.386, 2.653], [7.876, 7.897, 10.425], [4.814, 8.312, 7.758], [9.557, 3.887, 0.196], [1.248, 8.929, 3.931], [9.136, 8.213, 2.667], [6.127, 9.53, 1.33], [9.471, 3.752, 7.597], [2.056, 1.7, 4.116], [3.888, 2.499, 8.245], [5.07, 2.138, 2.995], [9.627, 9.449, 8.39], [7.979, 6.626, 4.878], [1.56, 5.996, 3.311], [7.473, 1.143, 2.058]], "Si": [[1.794, 7.186, 0.159], [8.442, 4.707, 1.19], [6.613, 10.276, 2.853], [0.227, 4.843, 3.391], [5.915, 7.003, 7.61], [7.808, 3.557, 7.088], [2.466, 3.499, 7.986], [6.299, 7.861, 1.045], [6.029, 5.068, 2.591], [2.015, 6.527, 7.75], [8.094, 1.971, 5.482], [9.973, 6.264, 9.285], [6.295, 2.295, 1.616], [9.695, 10.087, 6.721], [0.314, 1.877, 3.801], [4.93, 9.399, 6.414], [5.258, 2.846, 9.259], [3.602, 4.41, 0.843], [2.499, 9.034, 2.704], [0.066, 3.553, 6.213], [5.595, 5.867, 9.561], [3.284, 1.757, 2.693], [5.862, 2.832, 4.451], [5.711, 0.005, 10.357], [6.913, 0.925, 7.765], [2.071, 1.355, 5.878], [9.417, 8.327, 0.927], [7.998, 8.906, 8.809], [4.214, 1.797, 6.69], [10.296, 2.654, 1.19], [1.805, 8.95, 5.593], [8.299, 6.758, 3.185], [10.0, 9.277, 3.814], [7.674, 8.102, 5.717], [10.111, 3.177, 9.105], [1.693, 2.209, 0.091], [3.08, 6.204, 2.517], [10.318, 0.156, 9.623], [4.285, 4.951, 6.131], [4.111, 8.275, 9.303], [9.13, 0.811, 1.708], [2.72, 10.083, 0.456], [4.327, 7.734, 4.651], [7.123, 5.246, 5.539], [1.792, 6.067, 5.036], [7.863, 6.098, 9.998]]}}, "run_times": ["melt and quenches on learned NEPs in LAMMPS, and an anneal on PET-MAD-S 1.6, 6 runs (100 atoms): 4,560 to 5,128 s each on 4 vCPUs (AMD EPYC).", "r²SCAN+rVV10 relaxation in VASP, 6 runs (100 atoms): 442 to 1,733 s each on 16 vCPUs (AMD EPYC, Intel Xeon).", "r²SCAN response to a field in VASP, 4 runs (100 atoms): 586 to 1,644 s each on 16 vCPUs (AMD EPYC).", "r²SCAN+rVV10 force constants in VASP, 3 runs (100 atoms): 418 to 531 s each on 16 vCPUs (AMD EPYC, Intel Xeon).", "r²SCAN+rVV10 elastic constants in VASP, 6 runs (100 atoms): 412 to 823 s each on 16 vCPUs (AMD EPYC, Intel Xeon).", "HSE06 levels in VASP, 4 runs (100 atoms): 85 to 233 s each on 16 vCPUs (AMD EPYC, Intel Xeon).", "r²SCAN optical spectrum in VASP, 4 runs (100 atoms): 268 to 586 s each on 16 vCPUs (AMD EPYC, Intel Xeon).", "r²SCAN+rVV10 force constants in VASP, with no result: 387 s on 16 vCPUs (AMD EPYC)."]}